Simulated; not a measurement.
{"formula": "LiCdAs", "space_group": "F-43m", "property": "surface energy and band edges", "of": {"face": "(2 1 1)", "terminations": ["half a plane of LiCdAs, with LiCdAs at 1.28 Å beneath it as cut", "half a plane of LiCdAs, with LiCdAs at 1.28 Å beneath it as cut"]}, "method": {"name": "r²SCAN on a slab", "program": "dft"}, "notes": ["The cut leaves half of one plane on each side, and a face that ends in a whole plane can have very different values.", "The slab's two sides end in the same planes, but their atoms may lie differently, so its energy and stress are their means, and any pair of numbers has one for each.", "The slab is bare and stoichiometric. A learned potential (PET-OMat) chose its cut."], "caution": "Some of these results are doubtful; see the notes after them.", "values": {"mean_surface_energy_J_per_m2": null, "ionisation_energy_eV": null, "electron_affinity_eV": null}, "structure": {"cell": {"a": 6.278}, "sites": [["Li", "4a", 0, 0, 0], ["Cd", "4b", 0.5, 0.5, 0.5], ["As", "4c", 0.25, 0.25, 0.25]], "relaxed_in": "r²SCAN", "starting_structure": "a calculated one from the Materials Project", "slab": {"atoms": 84, "thickness_A": 17.9, "surface_cell": {"a": 8.88, "b": 11.75, "gamma": 67.8}}}, "ground_state": {"method": "r²SCAN", "program": "dft", "energy_above_hull_meV_per_atom": 0, "magnetic_order": "none"}, "notes_on_the_results": {"notes": ["As cut, the slab has an electric field inside, from a polar cut or from charge that passes between its sides, and it wasn't relaxed. Another termination of this face needn't have one. Such a field tilts a slab's levels, and makes its energy depend on its thickness. So its figures are unreliable, and none is given as a value.", "The cut breaks 8.3 Cd–As (2.72 Å) and 8.3 Li–As (2.72 Å) bonds per nm², besides 16.6 Li–Cd (3.14 Å) contacts, for the two new faces together.", "The remaining notes are on the crystal's structure and ground state.", "Learned potentials relaxed some other structures of this formula and put them higher, and DFT didn't calculate them, so one may still be lower.", "In r²SCAN, a gap as narrow as this crystal's is often half the real one, or less."], "on_the_method": {"known_error": "None applies, since it gives no value."}}, "run_times": {"this_property": ["The learned potential PET-OMat, first guess at the structure, which DFT may not use (3 atoms): 9 s on 4 vCPUs (AMD EPYC).", "The learned potential PET-OMat, screening and relaxations of candidate slabs, 5 runs (at most 128 atoms): from 31 s (1 face) to 2.7 min (7 faces) on 16 vCPUs, summing to 5.9 min.", "r²SCAN single point, 12 runs: from 9 s (6 atoms, 275 k-points) to 57 s (3 atoms, 3,510 k-points) on 4 vCPUs (AMD EPYC), summing to 4.8 min.", "r²SCAN single point, 12 runs: from 16 s (18 atoms, 169 k-points, cell with vacuum) to 3.2 min (84 atoms, 49 k-points, cell with vacuum) on 16 vCPUs (AMD EPYC), summing to 12 min.", "r²SCAN relaxation in a fixed cell, 4 runs (cell with vacuum): from 23 s (21 atoms, 20 k-points, 5 steps) to 53 s (42 atoms, 16 k-points, 5 steps) on 16 vCPUs (AMD EPYC), summing to 2.6 min.", "r²SCAN single point with band energies, 2 runs (cell with vacuum): 51 s (42 atoms, 25 k-points, bands at 16 k-points) and 60 s (30 atoms, 35 k-points, bands at 26 k-points) on 16 vCPUs (AMD EPYC).", "r²SCAN single point with band energies, 2 runs (3 atoms, bands at 1 k-point): 5 s (6×6×6 k-mesh) and 5 s (7×7×7 k-mesh) on 4 vCPUs (AMD EPYC).", "HSE06 single point (3 atoms, 6×6×6 k-mesh): 8 s on 16 vCPUs (AMD EPYC).", "HSE06 single point, 2 runs (cell with vacuum): 40 s (21 atoms, 12 k-points) and 59 s (30 atoms, 9 k-points) on 16 vCPUs (AMD EPYC).", "Together these used 6.7 vCPU-hours.", "These runs were for 6 cuts of its faces together."]}}